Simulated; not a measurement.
{"formula": "Ti4Ni2Pt3", "space_group": "C2/m", "property": "magnetic ground state among collinear orders", "method": {"name": "r²SCAN", "program": "dft", "known_error": "On metals with no moment on V to Ni or in an f shell in our tests, it told rightly whether a magnet has a net moment or is an antiferromagnet in 4 of 7, gave moments to 7 of 18 that have no magnetic order, and made weak magnets' moments several times too large. Its competing phases and elements may have used any of our builds. Put on one zero, their energies agreed within 0.13 meV per atom in nine of ten, but about one magnetic run in fifty ended in another state."}, "notes": ["The moments are spins alone, and a site's is that within a sphere whose radius is about 0.4 of its atom's shortest bond.", "A label such as Ti1 counts that element's sites, in the structure's order.", "The values with spin–orbit coupling rest on a further run, with no atom moved and the spins started along c. All the others leave it out.", "r²SCAN can give a metal moments that are too large, or that the real one lacks, and can choose the wrong order."], "caution": "Some of these results are doubtful; see the notes after them.", "values": {"magnetic_order": "antiferromagnetic", "kind_of_order_is_decided_in_this_method": false, "net_moment_μB_per_formula_unit": 0.0, "site_moments_μB": {"Ti1": [0.08, -0.08], "Ti2": [0.58, -0.58]}, "with_spin_orbit": {"sizes_of_spin_moments_μB": {"Ti": {"from": 0.08, "to": 0.57}}}, "without_it_on_the_same_k_points": {"sizes_of_spin_moments_μB": {"Ti": {"from": 0.08, "to": 0.58}}}, "list_of_orders": [{"order": "the ground state's order (spins opposed in none of the Ti2–Ti2 pairs at 2.75 Å, 1/3 at 3.81 Å and all at 6.29 Å)", "energy_meV_per_magnetic_atom": -2.1}, {"order": "spins opposed in none of the Ti2–Ti2 pairs at 2.75 Å, 1/3 at 3.81 Å and none at 6.29 Å", "energy_meV_per_magnetic_atom": -1.6}, {"order": "parallel spins", "energy_meV_per_magnetic_atom": 0}, {"order": "spins opposed in none of the Ti2–Ti2 pairs at 2.75 Å, none at 3.81 Å and all at 6.29 Å", "energy_meV_per_magnetic_atom": 3.0}, {"order": "spins opposed in all of the Ti2–Ti2 pairs at 2.75 Å, 1/3 at 3.81 Å and none at 6.29 Å", "energy_meV_per_magnetic_atom": 51}]}, "structure": {"cell": {"a": 8.627, "b": 3.806, "c": 8.219, "beta": 105.27}, "sites": [["Ti", "4i", 0.0218, 0, 0.3351], ["Ti", "4i", 0.3307, 0, 0.1096], ["Ni", "4i", 0.3347, 0, 0.7838], ["Pt", "2a", 0, 0, 0], ["Pt", "4i", 0.3358, 0, 0.4315]], "relaxed_in": "r²SCAN", "starting_structure": "a calculated one from the Alexandria database"}, "ground_state": {"method": "r²SCAN", "program": "dft", "energy_above_hull_meV_per_atom": 91}, "notes_on_the_results": {"notes": ["By their coarse meshes of k-points, the list's energies can be several meV off.", "The magnetic order is undecided, since the lowest states are too close to rank with confidence. One of them has a net moment of 2.2 μB per formula unit, and the values are for another. Spins are parallel out to 2.74 Å, and opposed in 1/3 of the Ti2–Ti2 pairs at 3.81 Å and in all at 4.71 Å. The spins form alternating (1 0 −1) layers, 3.3 Å apart.", "This is the lowest state found from 14 collinear starts. The list's distances and energies, per magnetic atom, are from rougher runs with fewer k-points, on the structure relaxed from parallel spins. With the two compared states relaxed and with the full k-points, this state lies 1.8 meV per magnetic atom below parallel spins. The list leaves out further states, from +27 up. The atoms that count as magnetic here are half of the Ti."]}}